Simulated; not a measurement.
{"formula": "Ca3ZrSi2O9", "space_group": "P2_1/c", "property": "lattice thermal conductivity", "of": {"temperature_K": 600}, "method": {"name": "the phonons' Boltzmann equation with three-phonon, four-phonon and isotope scattering, and wave-like tunnelling between branches, on forces from r²SCAN", "program": "The DFT code, phono3py 4.13 and FourPhonon 1.3, with our own scripts for the force constants", "known_error": "In our tests near 300 K, some in PBEsol, crystals that were too anharmonic for this method or had imaginary modes came out at 0.3 to 4 times the measured value."}, "notes": ["An element's sites are numbered in the order in which the structure lists them.", "Wavevectors q are in the reciprocal axes of the conventional cell.", "The remaining notes are on the crystal's structure and ground state.", "The gap in r²SCAN is typically 20 to 30% too narrow, by our tests."], "caution": "Some of these results are doubtful; see the notes after them.", "structure": {"cell": {"a": 7.374, "b": 10.181, "c": 10.425, "beta": 91.09}, "sites": [["Ca", "4e", 0.1183, 0.1721, 0.0883], ["Ca", "4e", 0.3646, 0.0788, 0.3871], ["Ca", "4e", 0.3732, 0.6955, 0.4003], ["Zr", "4e", 0.1228, 0.5643, 0.1149], ["Si", "4e", 0.1674, 0.6234, 0.6833], ["Si", "4e", 0.4017, 0.1352, 0.809], ["O", "4e", 0.0856, 0.0047, 0.2532], ["O", "4e", 0.095, 0.111, 0.511], ["O", "4e", 0.1063, 0.7363, 0.2436], ["O", "4e", 0.1418, 0.6191, 0.5308], ["O", "4e", 0.3061, 0.5002, 0.2631], ["O", "4e", 0.3425, 0.6083, 0.0154], ["O", "4e", 0.3557, 0.235, 0.2246], ["O", "4e", 0.3792, 0.1679, 0.9585], ["O", "4e", 0.3834, 0.6063, 0.7265]], "relaxed_in": "r²SCAN", "starting_structure": "a measured one from the Crystallography Open Database"}, "values": {"conductivity_W_per_m_K": null}, "ground_state": {"method": "r²SCAN", "program": "dft", "energy_above_hull_meV_per_atom": 0, "magnetic_order": "none"}, "notes_on_the_results": {"notes": ["The conductivity isn't settled, since at 600 K the calculated widths of its phonons are on average 8.7% of their frequencies, and we trust this perturbation theory only up to 8%. The fitted force constants give no imaginary phonon.", "The solution itself came to 1.40 W/(m K), as a mean over directions. That and the figures below may be far off, and count as no values. In our tests, crystals that were too anharmonic mostly came out at 0.4 to 0.9 times their measured conductivities, but CuI at 4 times. The force constants were fitted to the forces in 70 randomly displaced supercells, with Born charges found by perturbation theory with r²SCAN.", "By direction, the solution came to 1.73 W/(m K) along a, 1.24 along b and 1.22 along c.", "The heat capacity is 2.85 MJ/(m³ K). In displacements as large as classical thermal motion's, the cubic forces are 20% of the harmonic ones. The strongest bonds set that figure, which says little of a loosely held atom. Over all the modes, most of which carry little heat, the phonons' widths are on average 8.7% of their frequencies. Four-phonon collisions make 24% of the scattering of those that carry the heat.", "Half of the heat is carried by phonons below 58 cm⁻¹, and nine tenths below 442, in a spectrum that reaches 1082 and whose widest gap runs from 668 to 849. Half is carried by free paths of over 5.9 nm, in modes that hold 0.25% of the heat capacity. Half is carried by phonons that are faster than 3.6 km/s, and half by those that live longer than 1.6 ps. These medians follow whichever modes still carry the heat, so more scattering can raise them.", "By frequency, in steps of 100 cm⁻¹ from zero, the shares of the heat are 68, 13, 5, 3, 3, 3 and 1%, with 4% above 700. By branch, counted from the lowest at each wavevector, the first 6 carry 19, 39, 8, 1, 1 and 1%, and the other 174 together 33%.", "These are the 8 modes with the largest shares of the heat on this mesh of 45 wavevectors, each with its number of equivalent wavevectors, its frequency, speed and lifetime, and their joint share: branch 2 at q = (1/5, 0, 0), ×2, 37 cm⁻¹, 4.0 km/s, 13 ps, 16.5%; branch 2 at q = (0, 1/3, 0), ×2, 45 cm⁻¹, 3.9 km/s, 5.5 ps, 9.4%; branch 3 at q = (1/5, 0, 0), ×2, 67 cm⁻¹, 6.7 km/s, 1.9 ps, 6.7%; branch 1 at q = (0, 1/3, 0), ×2, 44 cm⁻¹, 3.7 km/s, 3.5 ps, 5.3%; branch 1 at q = (0, 0, 1/3), ×2, 42 cm⁻¹, 3.7 km/s, 3.0 ps, 4.5%; branch 2 at q = (1/5, 1/3, 0), ×4, 59 cm⁻¹, 3.8 km/s, 1.2 ps, 2.9%; branch 2 at q = (0, 0, 1/3), ×2, 43 cm⁻¹, 3.9 km/s, 1.6 ps, 2.6%; branch 2 at q = (1/5, 0, −1/3), ×2, 56 cm⁻¹, 3.6 km/s, 2.3 ps, 2.5%. The modes nearest Γ also stand for the longer waves that the mesh misses, so their shares, and those of the lowest frequencies, depend on the mesh. The four-phonon rates are sampled at random, so the lifetime and share of a mode that is scattered mostly that way can be far off.", "It would be 14% higher without four-phonon scattering, the same with one isotope of each element, and the same by relaxation times. Tunnelling between modes gives 68% of it, or 0.94 W/(m K), which is left out of the shares of the heat above. Our own correction for the longest sound waves, which phono3py's mesh samples poorly, gives 8% of the conductivity. In grains of 100 nm, whose walls scatter every phonon, it is 1.34 W/(m K), or 96% as much. That includes 0.95 W/(m K) of tunnelling, which was calculated again with the walls' scattering added to the modes' widths. Of the heat in those grains, tunnelling aside, half is carried below 63 cm⁻¹ and nine tenths below 483, and the lowest three branches carry 60%. With tunnelling, the conductivity within such a grain is 1.62 W/(m K) along a, 1.20 along b and 1.20 along c. Tunnelling isn't calculated again for the mean values without four-phonon scattering and with one isotope of each element, but is held at 0.94 W/(m K).", "By the fitted force constants, the lowest optical mode at Γ is 85 cm⁻¹, with 40% of its kinetic energy on O, 35% on Ca (27% on Ca2) and 21% on Zr; and the lowest mode of the waves that double the cell, at q = (1/2, 0, 0), is 55 cm⁻¹, with 75% of its kinetic energy on O (15% on O5 and 15% on O4) and 22% on Ca (15% on Ca3). A mode can be low because its atoms are heavy, so these shares needn't show which atom is held most loosely.", "At 600 K its phonons are strongly damped. Heat then also shifts their frequencies, which is left out, and can change the value by a third or more.", "A separate calculation of its harmonic spectrum, by frozen waves, found no imaginary mode at its own wavevectors."]}, "run_times": {"this_property": ["Drawing of randomly displaced supercells: 8 s on 4 vCPUs (AMD EPYC).", "r²SCAN single point, 74 runs: from 15 s (180 atoms, 2 k-points) to 2.8 min (300 atoms, 4 k-points) on 16 vCPUs, summing to 53 min.", "r²SCAN DFPT permittivity and Born charges with their ground state (60 atoms, 12 k-points, further k-points of its own for the field's response): 42 s on 16 vCPUs (AMD EPYC).", "phono3py and FourPhonon, phonon Boltzmann transport with three-phonon scattering and randomly sampled four-phonon processes, after a fit of force constants to given forces (60 atoms, 45 three-phonon q-points): 26 min on 32 vCPUs (AMD EPYC).", "Together these used 28 vCPU-hours."]}}